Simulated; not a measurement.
{"series": "O₂ in amorphous films", "what_changes": "the film", "about": "These values are gathered from the members' own records, and the series may have further members that aren't given here. A pair of members is compared in the methods that have both. The methods disagree on it if two put it in opposite orders, each by more than any stated margin, and it's otherwise too close to tell if one is within that margin. Signs are counted likewise. A percentage is null where the mean size is within the margin. Agreement between methods doesn't show that they're right.", "quantities": [{"quantity": "the energy of solution at the lowest site, above the free gas, in eV", "methods_and_checks": ["Plane-wave PAW DFT in VASP 6.6.1, at Γ, as medians over up to five periodic amorphous cells of about 100 to 150 atoms, each with one whole, neutral molecule or atom of the gas. The cells were quenched by a learned potential, or built by bond switching with an assumed chemistry, and then relaxed by DFT. A learned potential proposed the sites and paths, with N₂ standing in for O₂ and NO, and r²SCAN+rVV10 converged those that decide. The other methods are single points at its structures, and r²SCAN alone lacks long-range dispersion. There is no zero-point or thermal term. Only the whole gas is followed. One that reacts with a film may be held more tightly, or pass through in another form, which these values leave out. r²SCAN+rVV10's medians, with zero-point energy, were compared with measurements by marks that were set beforehand. For He, Ne, H₂, O₂, Ar and N₂ in plain, melt-quenched amorphous SiO₂ they're 0.07 eV from silica glass's heats of solution on average, and five bind too strongly. That passes the mark of 0.1 eV, but is 64% of their mean size, so it shows little more than that they're small. SiO₂ of ordinary density that was built by bond switching does the same. No other member was checked."], "members": [{"member": "amorphous Al₂O₃"}, {"member": "amorphous Al₂SiO₅", "note": "In 5 of 5 cells, r²SCAN+rVV10 gives 0.44, -0.11, -0.31, 0.00 and 0.27. Doubts: the film settled round the gas.", "r²SCAN+rVV10": 0.0, "rev-vdW-DF2": 0.14}, {"member": "amorphous Al₃O₃N", "note": "Doubts: the gas is partly an ion; another electronic state may be lower; spin has passed to the film.", "rev-vdW-DF2": 1.22, "PBE0-D3(BJ)": 1.48, "r²SCAN": 1.42}, {"member": "amorphous As₂Se₃", "note": "In 5 of 5 cells, r²SCAN+rVV10 gives -0.16, -0.18, -0.13, -0.21 and -0.23.", "r²SCAN+rVV10": -0.18, "rev-vdW-DF2": -0.17, "PBE0-D3(BJ)": -0.09, "r²SCAN": 0.05}, {"member": "amorphous CaMgSi₂O₆", "note": "In 5 of 5 cells, r²SCAN+rVV10 gives 0.29, 0.33, 0.23, -0.08 and -0.34.", "rev-vdW-DF2": 0.42, "PBE0-D3(BJ)": 0.49}, {"member": "amorphous Ga₂O₃", "note": "In 5 of 5 cells, r²SCAN+rVV10 gives -0.06, 0.54, 0.57, 0.57 and 0.57."}, {"member": "amorphous GeO₂", "note": "In 5 of 5 cells, r²SCAN+rVV10 gives -0.28, -0.28, -0.30, -0.30 and -0.35.", "r²SCAN+rVV10": -0.3, "rev-vdW-DF2": -0.22, "PBE0-D3(BJ)": -0.19, "r²SCAN": -0.08}, {"member": "amorphous GeSe₂", "note": "In 5 of 5 cells, r²SCAN+rVV10 gives -0.23, -0.26, -0.26, -0.24 and -0.25.", "PBE0-D3(BJ)": -0.18, "r²SCAN": -0.05}, {"member": "amorphous GeS₂", "note": "In 5 of 5 cells, r²SCAN+rVV10 gives -0.26, -0.26, -0.18, -0.26 and -0.27.", "r²SCAN+rVV10": -0.26, "rev-vdW-DF2": -0.22, "PBE0-D3(BJ)": -0.17, "r²SCAN": -0.05}, {"member": "amorphous HfAl₂O₅", "note": "Doubts: the gas is partly an ion; spin has passed to the film."}, {"member": "amorphous HfO₂", "note": "Doubts: the gas is partly an ion; spin has passed to the film.", "rev-vdW-DF2": 1.12, "PBE0-D3(BJ)": 1.61, "r²SCAN": 1.42}, {"member": "amorphous HfSiO₄", "note": "In 5 of 5 cells, r²SCAN+rVV10 gives -0.17, -0.20, -0.36, -0.35 and -0.41.", "rev-vdW-DF2": -0.26, "PBE0-D3(BJ)": -0.22, "r²SCAN": -0.09}, {"member": "amorphous Hf₂Si₂O₅N₂", "note": "In 5 of 5 cells, r²SCAN+rVV10 gives 0.56, -0.53, 0.02, 0.00 and -0.09. Doubts: the gas is partly an ion; spin has passed to the film.", "r²SCAN+rVV10": 0.0, "rev-vdW-DF2": 0.1}, {"member": "amorphous InGaZnO₄", "note": "Doubts: the gas is partly an ion.", "PBE0-D3(BJ)": 1.2}, {"member": "amorphous In₂O₃", "note": "Doubts: the gas is partly an ion; spin has passed to the film.", "r²SCAN+rVV10": 1.47, "rev-vdW-DF2": 1.64, "PBE0-D3(BJ)": 1.95, "r²SCAN": 1.84}, {"member": "amorphous LaAlO₃", "note": "In 5 of 5 cells, r²SCAN+rVV10 gives 0.72, 0.54, 0.39, 0.26 and -0.17. Doubts: a relaxation failed; the gas is partly an ion; the film settled round the gas; spin has passed to the film.", "r²SCAN+rVV10": 0.39, "PBE0-D3(BJ)": 0.65}, {"member": "amorphous La₂Si₂O₇", "note": "In 5 of 5 cells, r²SCAN+rVV10 gives 0.28, 0.06, -0.27, -0.15 and 0.45.", "rev-vdW-DF2": 0.15, "PBE0-D3(BJ)": 0.42}, {"member": "amorphous MgAl₂O₄", "note": "Doubts: the gas is partly an ion.", "r²SCAN+rVV10": 0.63, "PBE0-D3(BJ)": 0.97}, {"member": "amorphous MgSiO₃", "note": "In 5 of 5 cells, r²SCAN+rVV10 gives -0.10, -0.31, 0.29, -0.01 and 0.10.", "r²SCAN+rVV10": -0.01, "rev-vdW-DF2": 0.24}, {"member": "amorphous Na₂Si₂O₅", "note": "In 5 of 5 cells, r²SCAN+rVV10 gives -0.02, -0.15, -0.13, -0.32 and -0.26.", "r²SCAN+rVV10": -0.15, "rev-vdW-DF2": -0.02, "r²SCAN": 0.1}, {"member": "amorphous Nb₂O₅", "note": "In 5 of 5 cells, r²SCAN+rVV10 gives -0.13, -0.12, -0.16, -0.31 and -0.40. Doubts: the film settled round the gas.", "r²SCAN+rVV10": -0.16, "rev-vdW-DF2": -0.01, "PBE0-D3(BJ)": 0.02, "r²SCAN": 0.13}, {"member": "amorphous Sc₂O₃", "note": "Doubts: the gas is partly an ion; spin has passed to the film.", "r²SCAN+rVV10": 1.32, "rev-vdW-DF2": 1.33, "PBE0-D3(BJ)": 1.9, "r²SCAN": 1.67}, {"member": "amorphous SiBCN with 8% H", "note": "In 5 of 5 cells, r²SCAN+rVV10 gives -0.37, -0.38, -0.36, -0.31 and -0.33. Doubts: the film settled round the gas; another electronic state may be lower; a relaxation failed.", "rev-vdW-DF2": -0.34, "PBE0-D3(BJ)": -0.24, "r²SCAN": -0.12}, {"member": "amorphous SiOCN with 11% H", "note": "In 5 of 5 cells, r²SCAN+rVV10 gives -0.31, -0.32, -0.33, -0.30 and -0.30.", "r²SCAN": -0.11}, {"member": "amorphous SiO₂", "note": "In 5 of 5 cells, r²SCAN+rVV10 gives -0.31, -0.30, -0.33, -0.27 and -0.29.", "r²SCAN+rVV10": -0.3, "PBE0-D3(BJ)": -0.22, "r²SCAN": -0.1}, {"member": "amorphous SiO₂ of low density", "note": "In 5 of 5 cells, r²SCAN+rVV10 gives -0.29, -0.24, -0.25, -0.29 and -0.27.", "r²SCAN+rVV10": -0.27, "rev-vdW-DF2": -0.22, "PBE0-D3(BJ)": -0.21, "r²SCAN": -0.1}, {"member": "amorphous SiO₂ of ordinary density, built by bond switching", "note": "In 5 of 5 cells, r²SCAN+rVV10 gives -0.31, -0.30, -0.32, -0.32 and -0.32. Doubts: a relaxation is unfinished.", "rev-vdW-DF2": -0.24, "PBE0-D3(BJ)": -0.21, "r²SCAN": -0.09}, {"member": "amorphous SiO₂ with one OH group to six Si", "note": "In 5 of 5 cells, r²SCAN+rVV10 gives -0.29, -0.33, -0.32, -0.31 and -0.32.", "rev-vdW-DF2": -0.24, "PBE0-D3(BJ)": -0.19, "r²SCAN": -0.09}, {"member": "amorphous SiOₓ with x = 1.5", "note": "In 5 of 5 cells, r²SCAN+rVV10 gives -0.32, -0.32, -0.32, -0.32 and -0.29.", "rev-vdW-DF2": -0.24, "PBE0-D3(BJ)": -0.19, "r²SCAN": -0.09}, {"note": "In 5 of 5 cells, r²SCAN+rVV10 gives -0.35, -0.31, -0.30, -0.30 and -0.30.", "r²SCAN+rVV10": -0.3, "rev-vdW-DF2": -0.27, "PBE0-D3(BJ)": -0.24, "r²SCAN": -0.11}, {"member": "amorphous Si₂N₂O", "note": "In 5 of 5 cells, r²SCAN+rVV10 gives -0.03, 0.30, -0.04, 0.46 and -0.38.", "r²SCAN+rVV10": -0.03, "rev-vdW-DF2": 0.1, "PBE0-D3(BJ)": 0.14}, {"member": "amorphous Si₄O₅N₂", "note": "In 5 of 5 cells, r²SCAN+rVV10 gives -0.31, -0.22, -0.33, -0.25 and -0.22.", "rev-vdW-DF2": -0.12, "PBE0-D3(BJ)": -0.09, "r²SCAN": 0.02}, {"member": "amorphous SnO₂", "rev-vdW-DF2": 1.38, "r²SCAN": 1.34}, {"member": "amorphous Ta₂O₅", "note": "In 5 of 5 cells, r²SCAN+rVV10 gives -0.07, 0.37, 0.00, -0.21 and -0.38.", "rev-vdW-DF2": 0.1}, {"member": "amorphous Ta₃N₅", "note": "In 5 of 5 cells, r²SCAN+rVV10 gives 0.68, 0.56, -0.04, 0.67 and -0.25. Doubts: the gas often reacted with the film in DFT; the gas is partly an ion; spin has passed to the film.", "r²SCAN": 0.97}, {"member": "amorphous TiO₂", "note": "In 5 of 5 cells, r²SCAN+rVV10 gives 0.50, 0.05, 0.88, 0.76 and 0.81.", "PBE0-D3(BJ)": 0.97, "r²SCAN": 1.1}, {"member": "amorphous TiSi₂O₆", "note": "In 5 of 5 cells, r²SCAN+rVV10 gives -0.32, -0.34, -0.26, -0.32 and -0.34.", "rev-vdW-DF2": -0.27, "r²SCAN": -0.1}, {"member": "amorphous WO₃", "note": "In 3 of 3 cells, r²SCAN+rVV10 gives -0.31, -0.29 and -0.34.", "rev-vdW-DF2": -0.24, "PBE0-D3(BJ)": -0.22, "r²SCAN": -0.1}, {"member": "amorphous Y₂O₃", "note": "In 5 of 5 cells, r²SCAN+rVV10 gives 0.08, 0.41, 0.57, -0.08 and -0.07. Doubts: the film settled round the gas; the gas is partly an ion; spin has passed to the film; another electronic state may be lower.", "r²SCAN+rVV10": 0.08, "rev-vdW-DF2": 0.01, "r²SCAN": 0.42}, {"member": "amorphous Y₂Si₂O₇", "note": "In 5 of 5 cells, r²SCAN+rVV10 gives 0.00, 0.21, 0.19, 0.13 and -0.03.", "r²SCAN+rVV10": 0.13}, {"member": "amorphous ZnSnO₃", "note": "Doubts: a relaxation failed.", "PBE0-D3(BJ)": 1.23, "r²SCAN": 1.23}, {"member": "amorphous ZrO₂", "note": "In 5 of 5 cells, r²SCAN+rVV10 gives 0.83, 0.77, 0.79, 0.59 and 0.67. Doubts: the gas is partly an ion; spin has passed to the film.", "rev-vdW-DF2": 0.88}, {"member": "amorphous ZrSiO₄", "note": "In 5 of 5 cells, r²SCAN+rVV10 gives 0.02, -0.30, 0.14, -0.21 and 0.05.", "r²SCAN+rVV10": 0.02, "rev-vdW-DF2": 0.18, "PBE0-D3(BJ)": 0.18}, {"member": "amorphous Zr₂Al₂O₇", "note": "Doubts: the gas is partly an ion; spin has passed to the film.", "rev-vdW-DF2": 0.88}, {"member": "amorphous silicon oxycarbide with 9% C and no H", "note": "In 5 of 5 cells, r²SCAN+rVV10 gives -0.32, -0.28, -0.30, -0.30 and -0.32.", "r²SCAN+rVV10": -0.3, "PBE0-D3(BJ)": -0.22, "r²SCAN": -0.09}, {"member": "borophosphosilicate glass with three B and two P to 14 Si", "note": "In 5 of 5 cells, r²SCAN+rVV10 gives -0.25, -0.29, -0.33, -0.30 and -0.31.", "r²SCAN+rVV10": -0.3, "PBE0-D3(BJ)": -0.17, "r²SCAN": -0.08}, {"member": "borosilicate glass with four B to 15 Si", "note": "In 5 of 5 cells, r²SCAN+rVV10 gives -0.30, -0.29, -0.29, -0.30 and -0.33.", "r²SCAN+rVV10": -0.3, "rev-vdW-DF2": -0.27, "PBE0-D3(BJ)": -0.22, "r²SCAN": -0.11}, {"member": "densified amorphous SiO₂", "note": "In 5 of 5 cells, r²SCAN+rVV10 gives 0.06, -0.32, -0.12, -0.25 and -0.14.", "r²SCAN+rVV10": -0.14, "rev-vdW-DF2": -0.03, "PBE0-D3(BJ)": 0.03, "r²SCAN": 0.13}, {"member": "fluorosilicate glass (SiOF) with 7% F", "note": "In 5 of 5 cells, r²SCAN+rVV10 gives -0.32, -0.31, -0.31, -0.27 and -0.29.", "PBE0-D3(BJ)": -0.21, "r²SCAN": -0.1}, {"member": "hydrogenated amorphous carbon (a-C:H) with 36% H", "note": "In 5 of 5 cells, r²SCAN+rVV10 gives -0.28, -0.38, -0.32, -0.06 and -0.36. Doubts: another electronic state may be lower.", "PBE0-D3(BJ)": -0.18, "r²SCAN": -0.09}, {"member": "hydrogenated amorphous silicon carbide (SiC:H) with 42% H", "note": "In 5 of 5 cells, r²SCAN+rVV10 gives -0.17, 0.10, -0.26, -0.33 and -0.14.", "r²SCAN+rVV10": -0.17, "rev-vdW-DF2": -0.12, "PBE0-D3(BJ)": -0.01, "r²SCAN": 0.1}, {"member": "hydrogenated amorphous silicon carbonitride (SiCN:H) with 21% H", "note": "In 5 of 5 cells, r²SCAN+rVV10 gives -0.08, -0.29, -0.33, -0.53 and -0.29. Doubts: the gas sometimes reacted with the film in DFT; the gas is partly an ion; spin has passed to the film; another electronic state may be lower.", "PBE0-D3(BJ)": -0.13, "r²SCAN": -0.05}, {"member": "hydrogenated amorphous silicon carbonitride (SiCN:H) with 39% H", "note": "In 5 of 5 cells, r²SCAN+rVV10 gives -0.26, -0.28, -0.21, -0.23 and -0.29.", "r²SCAN+rVV10": -0.26, "r²SCAN": -0.08}, {"member": "hydrogenated amorphous silicon nitride (SiN:H) with 20% H", "note": "In 5 of 5 cells, r²SCAN+rVV10 gives -0.07, 0.10, 0.15, -0.34 and -0.34.", "rev-vdW-DF2": 0.02, "r²SCAN": 0.21}, {"member": "hydrogenated amorphous silicon, with 10% H", "note": "In 5 of 5 cells, r²SCAN+rVV10 gives -0.15, 0.05, -0.35, -0.04 and -0.25. Doubts: the gas often reacted with the film in DFT; the gas is partly an ion; spin has passed to the film; another electronic state may be lower.", "r²SCAN+rVV10": -0.15, "rev-vdW-DF2": -0.24, "PBE0-D3(BJ)": 0.0, "r²SCAN": 0.08}, {"member": "organosilicate glass (SiCOH) with CH₂ as a quarter of its bridges", "note": "In 5 of 5 cells, r²SCAN+rVV10 gives -0.29, -0.29, -0.25, -0.26 and -0.29.", "PBE0-D3(BJ)": -0.22, "r²SCAN": -0.09}, {"member": "organosilicate glass (SiCOH) with one methyl group to each Si", "note": "In 5 of 5 cells, r²SCAN+rVV10 gives -0.25, -0.21, -0.26, -0.23 and -0.22.", "rev-vdW-DF2": -0.19, "PBE0-D3(BJ)": -0.16}, {"member": "organosilicate glass (SiCOH) with one methyl group to three Si", "note": "In 5 of 5 cells, r²SCAN+rVV10 gives -0.25, -0.25, -0.26, -0.26 and -0.25.", "rev-vdW-DF2": -0.21, "PBE0-D3(BJ)": -0.19, "r²SCAN": -0.08}, {"member": "organosilicate glass (SiCOH) with two methyl groups to three Si", "note": "In 5 of 5 cells, r²SCAN+rVV10 gives -0.22, -0.29, -0.28, -0.22 and -0.29.", "PBE0-D3(BJ)": -0.18}, {"member": "phosphosilicate glass with one P to eight Si", "note": "In 5 of 5 cells, r²SCAN+rVV10 gives -0.31, -0.30, -0.35, -0.28 and -0.28.", "r²SCAN+rVV10": -0.3, "rev-vdW-DF2": -0.26, "PBE0-D3(BJ)": -0.22, "r²SCAN": -0.1}, {"member": "porous organosilicate glass (SiCOH) with two methyl groups to three Si", "note": "In 5 of 5 cells, r²SCAN+rVV10 gives -0.24, -0.23, -0.21, -0.19 and -0.22.", "r²SCAN+rVV10": -0.22, "rev-vdW-DF2": -0.19, "PBE0-D3(BJ)": -0.16}, {"member": "silicon-rich hydrogenated amorphous silicon nitride (SiN:H) with 13% H", "note": "In 5 of 5 cells, r²SCAN+rVV10 gives -0.29, -0.09, -0.25, 0.05 and -0.19.", "r²SCAN+rVV10": -0.19, "rev-vdW-DF2": -0.12, "PBE0-D3(BJ)": -0.04, "r²SCAN": 0.11}]}, {"quantity": "the barrier to permeation, which is the highest energy on the lowest endless path minus the free gas's, in eV", "methods_and_checks": ["Plane-wave PAW DFT in VASP 6.6.1, at Γ, as medians over up to five periodic amorphous cells of about 100 to 150 atoms, each with one whole, neutral molecule or atom of the gas. The cells were quenched by a learned potential, or built by bond switching with an assumed chemistry, and then relaxed by DFT. A learned potential proposed the sites and paths, with N₂ standing in for O₂ and NO, and r²SCAN+rVV10 converged those that decide. The other methods are single points at its structures, and r²SCAN alone lacks long-range dispersion. There is no zero-point or thermal term. Only the whole gas is followed. One that reacts with a film may be held more tightly, or pass through in another form, which these values leave out. r²SCAN+rVV10's medians, with zero-point energy, were compared with measurements by marks that were set beforehand. Plain, melt-quenched amorphous SiO₂ passes, against silica glass. For He, Ne, H₂, O₂, Ar and N₂ the barriers to diffusion are off by 0.11 eV (14%) on average, and the permeabilities, at 200 to 1,000 °C, by a factor of 5. With Kr too, the permeabilities' activation energies are off by 0.16 eV (19%). Ar's barriers are too high, and O₂'s and N₂'s too low. SiO₂ of ordinary density that was built by bond switching is too open: its permeabilities are about 30 times too high, and their activation energies just miss their mark of 25%. A looser set of four barriers to diffusion, whose real films may differ from these cells, is off by 44%, and misses its mark of 35%. He's in amorphous ZrSiO₄ is within 1%, and water's is too low by under 10% in SiO₂ and by about a quarter in porous SiCOH, but H₂'s in hydrogenated carbon is six times too high. Against membranes that probably have pores or defects, with no mark, the activation energies of He and H₂ in SiC:H are six to eight times too high, and in the most methylated SiCOH, He's is about 20% too high and CO₂'s a third of the measured one. So a deposited film may pass a gas far more easily than these cells do. No other member was checked."]}, {"quantity": "the barrier to diffusion, which is the highest energy on the lowest endless path minus the lowest site's, in eV", "methods_and_checks": ["Plane-wave PAW DFT in VASP 6.6.1, at Γ, as medians over up to five periodic amorphous cells of about 100 to 150 atoms, each with one whole, neutral molecule or atom of the gas. The cells were quenched by a learned potential, or built by bond switching with an assumed chemistry, and then relaxed by DFT. A learned potential proposed the sites and paths, with N₂ standing in for O₂ and NO, and r²SCAN+rVV10 converged those that decide. The other methods are single points at its structures, and r²SCAN alone lacks long-range dispersion. There is no zero-point or thermal term. Only the whole gas is followed. One that reacts with a film may be held more tightly, or pass through in another form, which these values leave out. r²SCAN+rVV10's medians, with zero-point energy, were compared with measurements by marks that were set beforehand. Plain, melt-quenched amorphous SiO₂ passes, against silica glass. For He, Ne, H₂, O₂, Ar and N₂ the barriers to diffusion are off by 0.11 eV (14%) on average, and the permeabilities, at 200 to 1,000 °C, by a factor of 5. With Kr too, the permeabilities' activation energies are off by 0.16 eV (19%). Ar's barriers are too high, and O₂'s and N₂'s too low. SiO₂ of ordinary density that was built by bond switching is too open: its permeabilities are about 30 times too high, and their activation energies just miss their mark of 25%. A looser set of four barriers to diffusion, whose real films may differ from these cells, is off by 44%, and misses its mark of 35%. He's in amorphous ZrSiO₄ is within 1%, and water's is too low by under 10% in SiO₂ and by about a quarter in porous SiCOH, but H₂'s in hydrogenated carbon is six times too high. Against membranes that probably have pores or defects, with no mark, the activation energies of He and H₂ in SiC:H are six to eight times too high, and in the most methylated SiCOH, He's is about 20% too high and CO₂'s a third of the measured one. So a deposited film may pass a gas far more easily than these cells do. No other member was checked."]}]}